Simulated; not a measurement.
{"formula": "CrTaO4", "space_group": "C2/m", "property": "refractive index and optical absorption", "method": {"name": "r²SCAN+U by independent particles, moved to HSE06's gap, without excitons, local fields, phonons or spin–orbit coupling", "program": "dft", "known_error": "We have no test on magnets, and in our tests on 54 other crystals with direct gaps over 1.2 eV, it missed the refractive index measured below the gap by 3% on average."}, "notes": ["In a magnet one shift for all transitions is crude, and those within an ion's own shell, which colour many such crystals, are missing.", "The onsets share the error of HSE06's gap. In our tests on 44 magnetic insulators of 3d metals, HSE06 missed the measured gap, mostly an edge of absorption, by 0.7 eV on average, and was usually too wide.", "The remaining notes are on the crystal's structure and ground state.", "In our tests on oxides, the gap in r²SCAN with a U missed measured ones by 0.5 eV on average, and was about as often too wide as too narrow.", "r²SCAN+U can choose the wrong magnetic order, or give one to a crystal that really has none."], "caution": "The crystal's structure or ground state is in some doubt; see the notes after the results.", "structure": {"cell": {"a": 12.336, "b": 3.877, "c": 6.581, "beta": 107.75}, "sites": [["Cr", "4i", 0.2034, 0, 0.3179], ["Ta", "4i", 0.1053, 0, 0.7269], ["O", "4i", 0.0552, 0, 0.3656], ["O", "4i", 0.1423, 0, 0.0137], ["O", "4i", 0.2602, 0, 0.6445], ["O", "4i", 0.364, 0, 0.301]], "relaxed_in": "r²SCAN+U (U = 1 eV on Cr)", "starting_structure": "a calculated one from the Alexandria database"}, "values": {"refractive_index_at_long_wavelengths": 2.05, "electronic_permittivity": 4.19, "refractive_index_at_589_nm": 2.1, "refractive_index_at_589_nm_by_polarisation": {"at 8° from a": 2.05, "along b": 2.08, "nearly perpendicular to the ab plane": 2.15}, "birefringence_at_long_wavelengths": 0.088, "birefringence_at_589_nm": 0.096, "abbe_number": 30, "onset_of_direct_absorption_at_1_per_μm_eV": 4.24, "onset_above_band_gap_eV": 0.18, "onset_of_direct_absorption_at_10_per_μm_eV": 4.4, "direct_absorption_at_589_nm_per_μm": 0, "efficiency_of_an_ideal_solar_cell_0.5_μm_thick_by_direct_absorption_percent": 0.0}, "ground_state": {"method": "r²SCAN+U", "program": "dft", "energy_above_hull_meV_per_atom": 16, "magnetic_order": "antiferromagnetic"}, "notes_on_the_results": {"notes": ["Every transition is moved up by 1.45 eV, which makes the least direct gap 4.07 eV, as in HSE06. That is also its band gap, to within 0.02 eV.", "The transition across r²SCAN+U's least direct gap is forbidden or nearly so: its Kane energy 2|p|²/m is under 0.01 eV. The first transition at that point whose mean Kane energy is 1 eV or more lies 0.36 eV higher.", "Some polarisation reaches 1 per μm at 4.23 eV, and at 4.88 eV all of them do, a spread of 0.65 eV. The first polarisation lies along b and the last at 3° from a, 90° apart.", "Up to 11 eV, the mean ε₂, smoothed by 0.1 eV, has peaks of 1.1 at 4.5 eV, 1.4 at 5.4 eV, 6.9 at 7.7 eV and 6.0 at 8.7 eV.", "The remaining notes are on the crystal's structure and ground state.", "The crystal lies 16 meV per atom above another structure of this formula, one from the Materials Project in space group I4_1md."]}, "run_times": {"this_property": ["HSE06 single point with band energies (24 atoms, 36 k-points, bands at 4 k-points, spin-polarised): 48 s on 16 vCPUs (AMD EPYC).", "r²SCAN+U single point with independent-particle optics (24 atoms, 144 k-points, 209 bands, k·p interpolation between the k-points, spin-polarised): 1.9 min on 16 vCPUs (AMD EPYC).", "r²SCAN+U single point with independent-particle optics (24 atoms, 144 k-points, 1 k-point for the optics, 77 empty bands, spin-polarised): 52 s on 16 vCPUs (AMD EPYC).", "Together these used 56 vCPU-minutes."]}}